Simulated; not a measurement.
{"formula": "Sc3Zr", "space_group": "Pmmn", "property": "magnetic moments under pressure", "method": {"name": "r²SCAN, from cells of slightly less and more volume with the shape and atoms relaxed, at 0 K", "program": "dft", "known_error": "In our tests of r²SCAN on three strongly magnetic metals, the net moment's fall with pressure was within 12% of the measured one in two of them, but three times too small in YFe₂, and in 29 crystals whose d ln m/d ln V was 1 or more, another meta-GGA found no magnetic order in half, and typically differed by a factor of two in the rest."}, "notes": ["The remaining notes are on the crystal's structure and ground state.", "r²SCAN can give a metal moments that are too large, or that the real one lacks, and can choose the wrong order."], "values": {"log_moment_slope_with_log_volume": 1.09, "hydrostatic_bulk_modulus_GPa": 64.7}, "structure": {"origin_choice": 2, "cell": {"a": 5.164, "b": 6.578, "c": 5.717}, "sites": [["Sc", "2a", 0.25, 0.25, 0.1618], ["Sc", "4e", 0.25, 0.5005, 0.6664], ["Zr", "2b", 0.25, 0.75, 0.1644]], "relaxed_in": "r²SCAN", "starting_structure": "a calculated one from the Open Quantum Materials Database"}, "ground_state": {"method": "r²SCAN", "program": "dft", "energy_above_hull_meV_per_atom": 29, "magnetic_order": "ferromagnetic"}, "notes_on_the_results": {"notes": ["With 2% less and more volume (steps of 0.02 in ln V), and the shape and atoms relaxed, in the same magnetic order, the pressure changes by +1.34 and −1.25 GPa, which is a bulk modulus of 64.7 GPa. Each 1% of volume changes a by 0.37%, b by 0.31% and c by 0.32%.", "The integral of the spin density's size, which is 0.29 μB per atom, changes by −1.93% when squeezed and by +2.41% when stretched, so d ln m/d ln V is 1.09. The net moment changes by −0.010 and +0.013 μB per formula unit."]}, "run_times": {"this_property": ["r²SCAN relaxation in a fixed cell, 8 runs (8 atoms, 480 k-points, spin-polarised): from 26 s (2 steps) to 72 s (4 steps) on 16 vCPUs (Intel Xeon), summing to 6.5 min."]}}